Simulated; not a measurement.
{"film": "amorphous In–Ga oxide (In:Ga = 2:1)", "defect": "one added H", "method": "Plane-wave PAW DFT in VASP 6.6.1, with the potentials In_d, Ga_d_GW, Zn, O and H, at 450 eV, in a periodic amorphous cell of about 72 metal atoms, made self-consistent at the one k-point (¼, ¼, ¼). Each run begins with a rough one in PBEsol, which in a charged cell gives a BRMIX warning, as it starts from neutral atoms. Every run is a single point at a structure that r²SCAN relaxed in our DFT code, in a cell that a learned potential had quenched. A defect's structure is a minimum from a search about one site. It needn't be the lowest there, nor its charge the stable one. The cell has one defect for about 100 O, and a uniform background cancels any charge. Its O are matched to the perfect film's by the least movement, which also names any vacant site, and a distance from the defect is from the nearest of that site and its H. r²SCAN and LAK are meta-GGAs, and HSE06 is a screened hybrid. A shift is a core electron's binding energy, as XPS sees it, less its element's mean in the perfect cell. An initial-state shift has no hole, and is that of the depth of r²SCAN's 1s level, for the metals too. A shift with the hole comes from the cost in total energy of taking an electron from one atom's O 1s, In 3d, Ga 2p or Zn 2p shell and out of the cell, while the valence electrons relax, without spin, and the atoms and the other core electrons are held. That cost less the 1s level's depth is set against its mean over eight O, or two atoms of that metal, drawn at random from the perfect cell, and the difference is added to the initial-state shift. A defect's cell is aligned with the perfect one on the levels of the half of the atoms that lie furthest from the defect. The atoms described are any hydroxyl's O, the nearest metal to any H on metal and, where electrons are trapped, the nearby metal or pair of metals whose spheres gain most s electrons in r²SCAN. Beside an H, those must also match the metals that hold the electrons in our DFT code. If that leaves no O or no metal, the most changed one is added, which is that within 4 Å whose 1s level the defect moves most, up or down. In, Ga and Zn count as bonded to O within 2.65, 2.35 and 2.5 Å, and to H within 2.45, 2.2 and 2.25, and H to O within 1.3.", "film's_making": "The film is modelled by 8 cubic, periodic and stoichiometric cells of 180 atoms, with no surface and no hydrogen of their own. A learned potential cooled each from a melt, at 10 K/ps from 1,900 to 700 K, at no pressure. r²SCAN relaxed the cells to zero pressure, though a cube keeps a shear stress of about 1 GPa, and aged them: it put a vacancy (neutral, and +2) or a proton at each O, or a hydride beside each metal atom, relaxed, undid that and relaxed again, and kept any form that was over 0.04 eV lower with no O–O or metal–metal bond. A wider search can still find lower ones. A sputtered or ALD film isn't made so, and its structure may differ.", "known_errors": "An initial-state shift can have the wrong sign beside a defect: in our first 450 or so defects, r²SCAN's hole added 0.4 to 1.0 eV at a hydroxyl, and took 0.3 to 1.0 eV from a metal with trapped electrons, 0.2 ± 0.1 from a hydride's metal and 0.1 ± 0.2 from an O beside a vacancy. Beside a charged defect that was alone, with no free carriers, the shifts would be roughly 0.2 eV higher for each positive charge and lower for each negative one, which can be 100% of them, and that isn't added. The few drawn atoms leave the zero of the shifts with a hole unsure by about 0.04 eV, or 8% of a shift of 0.5 eV. In five defects' cells, a cutoff of 600 eV or four k-points moved r²SCAN's shifts by at most 0.01 eV, or 2% of their mean size. Between gases, such shifts were within about 5% of those of PySCF with all electrons, though each metal had only two or three gases. No larger cell was tried, and no second code has repeated a film.", "lab_check": "Against hydroxyls' measured O 1s shifts in eight crystalline hydroxides and oxyhydroxides, r²SCAN's were 14% (0.16 eV) off on average, mostly too small, which passes our bar of 25%. LAK's and HSE06's were 12% off. In amorphous InGaZnO₄, ZnGa₂O₄ and ZnAl₂O₄, seven separations of O 1s from a metal's line, less the same in that metal's own oxide, were 92% (0.23 eV) off in r²SCAN, which misses that bar, though the sources themselves scatter by 0.1 to 0.3 eV. The shifts of metal–metal bonds in GaSe and InSe had the right sign and were 33% too small, but are too few for a test. No shift at a vacancy or a hydride was checked.", "series": "XPS shifts: added H atoms in amorphous In–Ga oxide (In:Ga = 2:1)", "cell": {"name": "cell 8, site 99", "atoms_with_no_defect": "In48 Ga24 O108", "side_Å": 13.11, "film's_density_g/cm³": 6.44}, "charge": "−1", "hydrogen_is": "H on metal", "atoms_within_4_Å_of_the_defect_or_described_below,_by_their_numbers_in_this_cell,_xyz_in_Å": "H 180: 0.00 0.00 0.00; Ga 62: -1.44 -0.95 -0.37; In 45: 0.51 -0.34 1.78; O 141: -0.03 -1.73 -1.38; O 78: -1.69 -0.45 1.55; O 157: 1.37 1.95 0.14; Ga 48: -0.13 2.32 -0.94; O 94: -0.23 1.09 -2.34; O 177: -1.59 2.22 0.22; O 126: 2.38 -0.93 1.02; Ga 54: 2.81 0.75 -0.19; O 91: 0.02 1.54 2.56; O 99: -2.68 -0.02 -1.45; O 164: 2.61 -0.61 -1.51; Ga 51: -1.88 1.50 1.97; In 33: 1.05 -0.54 -3.01; O 85: 0.47 -2.93 1.48; In 41: 1.92 -2.70 -0.19; O 174: -2.57 -2.40 0.06; Ga 60: -1.89 1.20 -3.11; Ga 61: 1.50 3.10 1.68", "about_this_form": ["This form came from a search for H on metal, which usually isn't the lowest at this charge: in r²SCAN a hydroxyl beside a metal–metal bond is often lower."], "atoms": [{"line": "O 1s of atom 78", "is": "the most changed O within 4 Å", "neighbours_(and_how_many_O_each_metal_has)": "Ga at 2.00 Å (4 O), Ga at 2.01 Å (6 O), In at 2.18 Å (5 O), In at 2.22 Å (5 O)", "from_the_defect_Å": 2.34, "in_the_perfect_film": "Ga at 1.91 Å (4 O), In at 2.09 Å (5 O), Ga at 2.11 Å (6 O), In at 2.33 Å (5 O)", "moved_from_there_Å": 0.33, "initial-state_shift_in_r²SCAN_eV": -0.11, "of_which_the_change_from_the_perfect_film_eV": -0.89, "shift_with_the_hole_eV": {"r²SCAN": -0.22, "LAK": -0.24, "HSE06": -0.24}}, {"line": "Ga 2p of atom 62", "is": "the nearest metal to an H on metal", "neighbours": "O at 1.88, 1.89, 1.90 and 2.00 Å; H at 1.77 Å; nearest metal In at 2.96 Å", "from_the_defect_Å": 1.77, "in_the_perfect_film": "O at 1.82, 1.85, 1.85 and 1.91 Å; nearest metal In at 3.08 Å", "moved_from_there_Å": 0.25, "initial-state_shift_in_r²SCAN_eV": -0.1, "of_which_the_change_from_the_perfect_film_eV": -0.06, "shift_with_the_hole_eV": {"r²SCAN": -0.27, "LAK": -0.29, "HSE06": -0.28}}], "other_atoms_within_4_Å": {"columns": "the atom (and its neighbours), its distance from the defect in Å, its initial-state shift in r²SCAN, and the change in that from the perfect film, in eV", "rows": ["In 45 (5 O and 1 H, was 5 O) 1.88 0.25 -0.33", "O 141 (In3Ga, was In2Ga) 2.21 -0.30 -0.11", "O 157 (Ga3) 2.38 0.56 -0.11", "Ga 48 (4 O) 2.51 0.14 0.04", "O 94 (InGa2) 2.59 0.15 -0.01", "O 177 (InGa2) 2.74 -0.01 -0.08", "O 126 (In3Ga) 2.75 0.27 -0.11", "Ga 54 (5 O) 2.91 0.39 0.14", "O 91 (In2Ga2) 2.99 -0.43 -0.22", "O 99 (In2Ga2) 3.05 0.23 -0.09", "O 164 (In3Ga) 3.07 0.37 0.13", "Ga 51 (6 O) 3.11 -0.11 -0.22", "In 33 (6 O) 3.23 0.26 0.01", "O 85 (In3Ga) 3.32 0.33 0.03", "In 41 (6 O) 3.32 0.69 0.07", "O 174 (In2Ga) 3.52 -0.51 -0.31", "Ga 60 (5 O) 3.83 0.11 0.01", "Ga 61 (5 O) 3.83 -0.12 0.01"]}, "initial-state_shifts_in_r²SCAN_of_the_cell's_108_O": {"mean_change_from_the_perfect_film_of_the_11_within_4_Å_eV": -0.16, "greatest_eV": {"here": 0.8, "at_the_same_sites_in_the_perfect_film": 0.8}, "number_over_+0.8_eV": {"here": 0, "at_the_same_sites_in_the_perfect_film": 1}}, "rough_addition_to_the_shifts_beside_the_defect_if_it_were_alone,_with_no_background_or_free_carriers,_as_a_point_charge_in_the_film's_calculated_static_permittivity_eV": -0.17, "mean_seconds_for_one_hole_on_16_vCPUs,_with_the_last_two_starting_from_r²SCAN's_orbitals": {"the start in PBEsol": 212, "r²SCAN": 348, "LAK": 600, "HSE06": 2354}, "run_times": ["r²SCAN ground state, with core levels and field gradients, in VASP, 2 runs (180 to 181 atoms): 622 to 670 s each on 16 vCPUs (Intel Xeon).", "single points with a core hole in r²SCAN, then LAK, then HSE06, in VASP, 2 runs (181 atoms): 3,007 to 4,021 s each on 16 vCPUs (AMD EPYC).", "LAK ground state, with core levels and field gradients, in VASP (181 atoms): 2,398 s on 16 vCPUs (AMD EPYC).", "HSE06 ground state, with core levels and field gradients, in VASP (181 atoms): 3,485 s on 16 vCPUs (AMD EPYC)."]}